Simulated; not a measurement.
{"property": "adsorption energy", "adsorbate": "GeH4", "adsorbate_name": "germane", "adsorbate_formula": "H4Ge", "surface": "bare monoclinic HfO₂(-111)", "series": ["Adsorption of the hydrides of Ge, As, Se and Br on bare monoclinic HfO₂(-111), changing the element", "Adsorption of the compounds MH4 on bare monoclinic HfO₂(-111), changing the central atom M", "Adsorption of GeH4 on bare oxides, changing the oxide", "Adsorption of GeH4 on monoclinic HfO₂(-111), changing how the surface is ended"], "definition": "The energy of the slab with one adsorbate, less those of the relaxed clean slab and the free adsorbate, so that a negative one means binding. It has no zero-point, thermal or spin–orbit term.", "method": "Plane-wave PAW DFT, with a dipole correction and Gaussian smearing of 0.01 eV, extrapolated to none. r²SCAN+rVV10 relaxed the slabs at a cutoff of 570 eV with the Γ point. rev-vdW-DF2, RPBE-D3, HSE06-D3 and ωB97M-V are self-consistent single points on those structures, at 510 eV (570 for ωB97M-V). D3 is the dftd3 library's, with zero damping for RPBE and Becke–Johnson damping for HSE06. The free adsorbate is in a box, at Γ. The DFT code's cutoffs are the middle of a smooth edge, and its single points have its search for lower electronic states. The slab's runs have no spin, and that with the adsorbate was tested for a magnetic state.", "slab": "The slab was cut from the bulk crystal, with 3 trilayers, of which the lowest is held. Its back is bare and relaxed. Its cell has 72 O and 36 Hf, and one adsorbate on one side, which is 0.76 per nm².", "search": "The learned potential PET-MAD with D3 proposed poses from 80 starts and 48 further moves. DFT took a few steps in 10 trials, and went on to relax 4. The search was for the whole molecule, and didn't look for its reactions, whose products may lie much lower. Starts were put in contact, so a barrier may lie between the gas and a structure here.", "known_errors": "Against 25 measured energies of small molecules on bare MgO, TiO₂ and ZnO, r²SCAN+rVV10 passed our check. It missed them by 0.12 eV on average (20% of their mean), always binding too strongly, and changes between like cases by 0.08 eV (23%). The other methods' errors in the energies were 9% in rev-vdW-DF2, 17% in RPBE-D3, 24% in HSE06-D3 and 19% in ωB97M-V. None of those adsorbates had Ge, so this case counts as unchecked. In 76 adsorptions of molecules on silicon and, less often, its oxide and nitride, mostly weak ones, the mean differences from our values corrected to CCSD(T) were 8% (0.05 eV) for r²SCAN+rVV10, 10% for rev-vdW-DF2, 12% for ωB97M-V, 15% for RPBE-D3 and 17% for HSE06-D3. In 70 random cases, two searches that were at least as thorough as this one differed by over 0.05 eV in five (by up to 1.2 eV, or about 50%), and in a sixth only one of them found a minimum with the molecule whole. So a lower structure is missed in a few per cent or more. In 25 cases, 1.3 to 2 times the area moved the energy by 0.02 eV on average (1%), and 0.19 at most. In 27 cases on nine crystalline faces, a slab half as thick again moved it by 0.01 eV on average (1%) and 0.08 at most, but on rutile TiO₂(110) the thickness moved it by up to 0.3 eV (12%).", "adsorption_energy_eV": {"r²SCAN+rVV10": -0.48, "rev-vdW-DF2": -0.37, "RPBE-D3": -0.36, "HSE06-D3": -0.54, "ωB97M-V": -0.5}, "agreement": "The 5 functionals agree on the sign. They span 0.18 eV, or 38% of r²SCAN+rVV10's value.", "in_r²SCAN+rVV10": {"geometry": {"about": "A bond here is a distance within 0.4 Å of the sum of two covalent radii, or 0.3 Å with H, and a partial one within about 0.7 Å.", "binding": "Its H is near enough to the surface's Hf for a long or partial bond.", "bonds_to_the_surface": {"adsorbate H (which had bonds to 1 Ge) to surface Hf (which had bonds to 6 O)": {"ang": [2.43], "bond_index_ICOBI": [0.07]}}, "height_of_its_lowest_Ge_over_the_outermost_O_ang": 1.93, "its_most_changed_bonds_free_and_adsorbed_ang": {"Ge–H": [[1.519, 1.535], [1.52, 1.535], [1.519, 1.514], [1.519, 1.52]]}, "largest_move_in_the_slab_but_for_H_ang": {"O": 0.13}, "shortest_distance_to_its_periodic_images_ang": 9.58}, "parts_of_the_energy_eV": {"straining_the_slab": 0.03, "straining_the_adsorbate": 0.01, "joining_the_two_in_those_shapes": -0.52}, "rVV10's_term_within_the_whole_eV": -0.22, "bader_charges_e": {"net_on_the_adsorbate's_atoms": 0.04, "at_its_closest_bonds_before_and_after": {"adsorbate H (which had bonds to 1 Ge)": [-0.33, -0.38], "surface Hf (which had bonds to 6 O)": [2.69, 2.69]}}, "dipole_of_the_free_adsorbate_debye": 0.0, "shift_of_the_vacuum_level_on_adsorption_eV": -0.34, "vibrations": {"about": "Harmonic and unscaled. The slab is fixed. Modes against the surface are rough, and those under 100 cm⁻¹ aren't listed.", "free_per_cm": [2177, 2176, 2176, 2163, 942, 941, 822, 820, 820], "adsorbed_per_cm": [2202, 2170, 2091, 2078, 950, 926, 834, 819, 793, 386, 243, 207], "change_of_zero_point_energy_on_adsorption_eV": 0.05}, "other_relaxed_structures": [{"binding": "1 of its H is bonded to 1 Hf of the surface.", "closest_bonds": ["adsorbate H (which had bonds to 1 Ge) to surface Hf (which had bonds to 6 O), 2.32 Å"], "energy_from_the_same_zero_eV": -0.43}], "structure": {"about": "In Å, from the slab's nearest atom, with z along the outward normal.", "cell_ang": [[11.87, 0.0, 0.0], [-4.945, 11.033, 0.0], [0.0, 0.0, 26.0]], "adsorbate": ["Ge 1.70 -0.64 3.08", "H 2.00 0.08 4.38", "H 0.66 0.20 2.33", "H 1.18 -2.05 3.30", "H 2.99 -0.69 2.25"], "nearest_atoms_of_the_slab": ["Hf 0.00 0.00 0.00", "Hf 3.16 -1.22 -0.29", "O 5.04 -1.64 0.59", "O 2.01 0.58 -0.11", "O -0.59 2.06 0.60", "O 1.24 -1.75 0.21", "O -1.19 -1.56 0.70", "O 1.48 -4.29 1.15", "O 2.13 3.02 1.15", "Hf -0.04 -3.43 0.24", "O 4.38 0.34 -1.00", "O 5.08 2.13 0.70", "Hf 3.22 2.23 -0.29"]}}, "orbital_levels_from_the_vacuum_eV": {"about": "A thin slab's edges differ from a thick crystal's, and may be those of either face. An empty level within 1.2 eV of the vacuum is left out.", "r²SCAN+rVV10": {"clean_slab_over_the_whole_zone": {"highest_filled": -6.84, "lowest_empty": -2.36}, "free_adsorbate": {"highest_filled": -8.66}, "clean_slab_on_the_mesh": {"highest_filled": -6.86, "lowest_empty": -2.3}, "with_the_adsorbate_on_the_mesh": {"highest_filled": -6.52, "lowest_empty": -1.98, "shares_of_those_on_the_adsorbate": [0.0, 0.03]}}, "HSE06": {"clean_slab_over_the_whole_zone": {"highest_filled": -7.52, "lowest_empty": -1.91}, "free_adsorbate": {"highest_filled": -9.25}, "with_the_adsorbate_on_the_mesh": {"highest_filled": -7.21, "lowest_empty": -1.59, "shares_of_those_on_the_adsorbate": [0.0, 0.17]}}}, "runs_below": "They are those on the slab with its adsorbate, and any that ran out of memory. The references' had like inputs, and are left out with their warnings. The first steps were stopped after six on purpose, which the DFT code can call a failure.", "run_times": ["search for poses with the learned potential PET-MAD-S 1.6.0 and D3 (113 atoms): 1,264 s on 16 vCPUs (AMD EPYC).", "r²SCAN+rVV10 first steps from several poses in the DFT code, 3 runs (113 atoms): 284 to 964 s each on 8 vCPUs (AMD EPYC, Intel Xeon).", "r²SCAN+rVV10 relaxation, 3 runs (113 atoms): 54 to 284 s each on 8 vCPUs (AMD EPYC).", "r²SCAN+rVV10 forces at displaced structures, for vibrations, in the DFT code (113 atoms): 1,167 s on 8 vCPUs (AMD EPYC).", "r²SCAN+rVV10 single point, 3 runs (113 atoms): 287 to 477 s each on 8 vCPUs (AMD EPYC).", "rev-vdW-DF2 and RPBE single points (113 atoms): 84 s on 8 vCPUs (AMD EPYC).", "HSE06 single point (113 atoms): 18 s on one H200.", "ωB97M-V single point (113 atoms): 34 s on one H200."]}